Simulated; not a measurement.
{"formula": "TbBi2O4Br", "space_group": "P4/mmm", "property": "large polarons", "method": {"name": "r²SCAN, by Fröhlich's model and Feynman's solution of it, from the band masses, the Born charges and the vibrations at Γ", "program": "our DFT code", "known_error": "In our tests on six simple semiconductors and halides, the electrons' coupling lay within 20% of the value that follows from measurements in five (listed by Devreese, arXiv:cond-mat/0004497) and was half of it in CuCl (whose measured phonon we took from memory), and holes, edges of d or f bands and compounds of Pb, Bi or Po weren't tested; none of those tests used our PAW files with 4f in the core."}, "notes": ["Spin–orbit coupling is left out. Where an edge is made of the levels of Bi or Br, other than s levels, it can change that carrier's mass severalfold, and the other values change with the mass.", "With 4f held in the core, the band edges are those of the other electrons, and the real crystal may have a 4f level between them.", "Masses are in electron masses, at the polar phonons' energy from each band edge, and α is the Fröhlich coupling. The model leaves out short-range forces, which can trap a carrier whatever its α.", "The remaining notes are on the crystal's structure and ground state.", "Tb is calculated as trivalent, with its 4f electrons held in the core, so their moment and levels are left out. Its PAW file is pslibrary's, regenerated with an added f projector that was set by agreement with VASP.", "Tb's filled 4f level can really lie above the anions' bands, and narrow the gap greatly.", "The gap in r²SCAN is typically 20 to 30% too narrow, by our tests.", "With spin–orbit coupling a gap in r²SCAN is usually too narrow, so it needn't be nearer the real one than the gap without.", "The ground state's values with spin–orbit coupling are our DFT code's without it, plus the changes that VASP finds in r²SCAN, since our DFT code can't add it with our PAW files that hold 4f electrons in the core."], "caution": "The crystal's structure or ground state is in some doubt; see the notes after the results.", "values": {"electron_frohlich_coupling": 1.41, "electron_polaron_binding_meV": 62, "electron_polaron_mass_m_e": 0.35, "hole_frohlich_coupling": 2.75, "hole_polaron_binding_meV": 125, "hole_polaron_mass_m_e": 1.9, "mean_longitudinal_polar_phonon_meV": 44}, "structure": {"cell": {"a": 3.886, "c": 9.265}, "sites": [["Tb", "1a", 0, 0, 0], ["Bi", "2h", 0.5, 0.5, 0.2683], ["O", "4i", 0, 0.5, 0.1497], ["Br", "1b", 0, 0, 0.5]], "relaxed_in": "r²SCAN", "starting_structure": "a measured one from the Crystallography Open Database"}, "ground_state": {"method": "r²SCAN", "program": "our DFT code", "energy_above_hull_meV_per_atom": 0, "magnetic_order_without_4f_moments": "none"}, "notes_on_the_results": {"notes": ["ε∞ is 5.38 and ε₀ is 24.3, and 1/ε∞ − 1/ε₀, as a mean over directions, is 0.144. The longitudinal polar modes that screen most lie between 12 and 66 meV. One mean stands for them only roughly.", "Electrons, at Γ: the conductivity mass is 0.27, and α uses ⟨√m⟩² = 0.27. Summed over the polar modes, α is 1.41, and with a mean phonon of 43 meV the length √(ħ/2mω) is 18.0 Å. The polaron is bound by 62.1 meV, and its mass is 0.35.", "Holes, at R: the conductivity mass is 0.97, and α uses ⟨√m⟩² = 1.1. Summed over the polar modes, α is 2.75, and with a mean phonon of 44 meV the length √(ħ/2mω) is 9.1 Å. The polaron is bound by 125 meV, and its mass is 1.9. With the band's anisotropy, the coupling adds to the polaron's mass, to first order, as α = 3.20 would in a round band. By direction and band, the masses run from about 0.53 to 3.0 or more, so one mass stands for them only roughly.", "Each band within 0.12 eV of an edge is calculated out to 0.4 Å⁻¹ from it, and interpolated smoothly between the calculated directions. The conductivity mass is from the carriers' mean squared speed in those bands, by Boltzmann's weights. Their kT is set to two fifths of the phonons' energy, so that a parabolic band's current would be carried at that energy.", "For the coupling and the range of masses, a band is taken as a parabola in each direction, which understates α and the polaron's mass where it flattens further out. Where it doesn't reach the phonons' energy, the parabola is fitted where it comes nearest to that, and is rough. In the coupling, a split-off band counts by its Boltzmann factor at 300 K, or is left out if it's over 0.04 eV away and flat in some direction. A polaron's mass is the conductivity mass times the factor that Feynman's whole solution gives for the ellipsoid that best fits its band.", "The remaining notes are on the crystal's structure and ground state.", "The ground state's band edges weren't searched for again with spin–orbit coupling, so its gap with that may be too wide."]}, "run_times": {"this_property": ["Our DFT code, r²SCAN DFPT Γ-point phonons, permittivity and Born charges with their ground state (8 atoms, 100 k-points, 400-point k-mesh for the field's response in a reduced basis, 1,176-point k-mesh for the sum of the electric susceptibility): 80 s on 16 vCPUs (AMD EPYC).", "Our DFT code, r²SCAN single point with band energies, 3 runs (8 atoms, 72 k-points): from 6 s (bands at 7 k-points) to 11 s (bands at 49 k-points) on 4 vCPUs (Intel Xeon), summing to 27 s.", "Our DFT code, r²SCAN single point with band energies (8 atoms, 72 k-points, bands at 169 k-points): 8 s on 16 vCPUs (Intel Xeon).", "Together these used 25 vCPU-minutes."]}}